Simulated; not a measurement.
{"formula": "GaAlAs2", "space_group": "I-42d", "property": "point defect", "of": {"defect": "As on Al's site"}, "method": {"name": "r²SCAN supercell at one k-point, searched from several starting structures in PBEsol, corrected for its size, and set against HSE06's band edges", "program": "VASP 6.6.1, with our DFT code for the band edges and the permittivity, and pydefect 0.10.1 for the correction"}, "notes": ["The remaining notes are on the crystal's structure and ground state.", "The gap in r²SCAN is typically 20 to 30% too narrow, by our tests."], "caution": "Some of these results are doubtful; see the notes after them.", "values": {"host_band_gap_eV": 2.08, "stable_charges": [2, 1, 0, -2], "further_charges_may_be_stable": true, "transition_levels": [{"charges": "+2/+1", "above_valence_band_eV": 0.47, "below_conduction_band_eV": 1.61}, {"charges": "+1/0", "above_valence_band_eV": 0.92, "below_conduction_band_eV": 1.16}, {"charges": "0/-2", "above_valence_band_eV": 2.02, "below_conduction_band_eV": 0.06}], "formation_energy_with_fermi_level_at_valence_band_top_eV": {"+2": 0.07, "+1": 0.54, "0": 1.46, "-1": 3.48, "-2": 5.49}, "formation_energy_with_fermi_level_in_mid_gap_eV": 1.46, "growth_for_these_energies": {"favours_the_defect": "most", "chemical_potentials_from_elements_at_0_K_eV": {"As": 0.0, "Al": -1.25}, "in_equilibrium_with": ["elemental As", "solid AlAs from the Materials Project"]}, "opposite_growth": {"chemical_potentials_from_elements_at_0_K_eV": {"As": -0.91, "Al": -0.34}, "in_equilibrium_with": ["elemental Ga", "solid AlAs from the Materials Project", "solid GaAs from the Materials Project"], "adds_to_formation_energy_eV": 1.81}, "unpaired_electrons": {"+2": 0, "+1": 1, "0": 0, "-2": 0}, "capture_of_a_carrier": {"charge_before": 1, "captures": "electron", "zero_phonon_line_eV": 1.16, "relaxation_energy_eV": 0.16, "mean_phonon_energy_meV": 27, "huang_rhys_factor": 5.8, "classical_barrier_to_nonradiative_capture_eV": 1.55, "emission_peak_if_radiative_eV": 1.0, "emission_width_at_300_K_eV": 0.22}}, "structure": {"cell": {"a": 5.672, "c": 11.349}, "sites": [["Ga", "4a", 0, 0, 0], ["Al", "4b", 0, 0, 0.5], ["As", "8d", 0.2501, 0.25, 0.125]], "relaxed_in": "r²SCAN", "starting_structure": "a calculated one from the Alexandria database"}, "ground_state": {"method": "r²SCAN", "program": "our DFT code", "energy_above_hull_meV_per_atom": 4, "magnetic_order": "none"}, "notes_on_the_results": {"notes": ["Charges from +2 to −2 were calculated, in a supercell of 48 atoms whose images lie 10.6 Å apart. There, at one mean-value k-point, away from Γ, VASP relaxed 19 defect structures with PBEsol, and then, with r²SCAN, the best at each charge that the defect held. A relaxation stops, often at its first step in the second functional, once it is predicted to gain under 4 meV more in the first or 8 meV in the second, and that gain is counted. One that runs out of steps may have up to 50 meV left. The size correction (after Kumagai and Oba) uses a static permittivity of 11.7.", "Aligned by the mean electrostatic potential, HSE06's valence-band top lies 0.20 eV below r²SCAN's, and its conduction-band bottom 0.09 eV above r²SCAN's, whose gap is 1.79 eV with the supercell's settings. Unless it is said below, a deep level stays put while those edges move, so its depth changes by that edge's shift.", "The level (0/−2) takes more than one electron at once, but there the charge −1 lies 0.01 eV higher, so near that a negative U isn't shown.", "At a charge of +2, it has 4 As at 2.48 Å, where Al had 4 As at 2.46 Å. At a charge of +1, with one unpaired electron and 79% of the atoms' spin on five As, it has 4 As at 2.54 Å, where Al had 4 As at 2.46 Å. At a charge of 0, it has 4 As at 2.58 Å, where Al had 4 As at 2.46 Å. At a charge of −2, it has 3 As at 2.56 Å, where Al had 4 As at 2.46 Å (of which 1 As is now 3.13 Å away), and lies 0.9 Å off the site.", "These energies put the crystal 4 meV per atom above its competing phases of other formulas, which is within the functional's error, so it is taken as level with them, which narrows the chemical potentials' range or fixes them.", "At a charge of +1 the defect can capture an electron from the conduction-band bottom, which frees 1.16 eV. The atoms then move, by 1.4 amu^½ Å in mass-weighted distance, and give 0.16 eV to phonons, so the emission peaks at 1.00 eV. Of that relaxation, 0.03 eV is the correction for the cell's size, mostly for the ions' polarisation beyond it. The motion and its forces are only those within the cell. By the forces that set off that motion, the phonons' mean energy is 27 meV, and so the Huang–Rhys factor is 5.8. That makes the band 0.16 eV wide at half its height in the cold, and 0.22 eV at 300 K. The two states' parabolas cross 1.5 eV up, which is the classical barrier to capture without light. Any error in HSE06's gap passes into these energies. Stiff modes rule the phonons' mean energy, so the Huang–Rhys factor is a lower bound. In our tests in GaN, this method's emission peaks were 0.15 to 0.9 eV too low.", "That near the conduction-band bottom, and at so high a charge, (0/−2) may not lie in the gap at all, given the error of the correction for the cell's size.", "The level (0/−2) lies inside r²SCAN's own conduction band, and would leave the gap if it moved with that edge to HSE06's. Only the nearest neighbours are listed, so longer bonds may be left out.", "Another form of this crystal is 1 meV per atom lower, so this one may be unstable to a distortion that this supercell can't hold."], "on_the_method": {"known_error": "This sort of defect wasn't checked systematically, but donors' levels deeper than 0.1 eV were 0.4 eV from measured ones on average, and anion vacancies' 0.6 eV; formation energies were 0.5 eV off for Schottky and Frenkel pairs, nearly all in halides, and a like calculation of neutral oxygen vacancies was 0.8 eV off."}}, "run_times": {"this_property": ["Our DFT code, r²SCAN single point (8 atoms, 75 k-points): 6 s on 4 vCPUs (AMD EPYC).", "Our DFT code, HSE06 single point with band energies (8 atoms, 75 k-points, bands at 3 k-points): 44 s on 16 vCPUs (AMD EPYC).", "Our DFT code, r²SCAN single point with band energies (8 atoms, 5×5×5 k-mesh, bands at 4 k-points): 7 s on 4 vCPUs (AMD EPYC).", "Our DFT code, r²SCAN DFPT Γ-point phonons, permittivity and Born charges with their ground state (8 atoms, 75 k-points, 7×7×7 k-mesh for the density and further k-points of its own for the field's response): 45 s on 16 vCPUs (AMD EPYC).", "pydefect, finite-size charge corrections, 18 runs: 2 to 3 s each on 4 vCPUs (AMD EPYC), summing to 40 s.", "Its runs, timed or not, include those on the perfect crystal, and any on an element, but not those behind its hull of competing phases."]}}